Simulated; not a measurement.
{"formula": "Ca2InNbO6", "space_group": "P2_1/c", "property": "spin–orbit splittings at the band edges", "method": {"name": "r²SCAN with spin–orbit coupling", "program": "dft", "known_error": "In our tests on 11 semiconductors with no atom heavier than tellurium, r²SCAN's split-off energies were typically 5% under the measured ones (in Carrier and Wei, arXiv:cond-mat/0403409), while its gaps are usually too narrow, and its spin splittings have had only one test against measurement (Sakano et al., arXiv:1205.3005)."}, "notes": ["The bands, and so the gap, were made self-consistent with spin–orbit coupling, with no atom moved.", "The crystal has an inversion, which with time reversal keeps every level twofold, so no band's spins are split.", "Coordinates of k are in the reciprocal axes of the conventional cell.", "The remaining notes are on the crystal's structure and ground state.", "In a wide-gap oxide of Ti, V, Nb, Ta, Mo or W, the gap in r²SCAN is typically 0 to 15% below the measured edge of absorption, by our tests."], "values": {"r²SCAN_gap_without_the_coupling_eV": 4.04, "r²SCAN_gap_with_the_coupling_eV": 4.04, "valence_top_at": "near k = (0.25, 0.33, −0.33)", "conduction_bottom_at": "Γ", "valence_spin_splitting_meV": 0, "valence_spin_splitting_coefficient_α_eV_Å": 0, "conduction_spin_splitting_meV": 0, "conduction_spin_splitting_coefficient_α_eV_Å": 0}, "structure": {"cell": {"a": 5.512, "b": 5.722, "c": 9.634, "beta": 124.74}, "sites": [["Ca", "4e", 0.2327, 0.0552, 0.7473], ["In", "2a", 0, 0, 0], ["Nb", "2d", 0.5, 0, 0.5], ["O", "4e", 0.1564, 0.1897, 0.4486], ["O", "4e", 0.2547, 0.7123, 0.4403], ["O", "4e", 0.3669, 0.0407, 0.2609]], "relaxed_in": "r²SCAN", "starting_structure": "a calculated one from the Open Quantum Materials Database"}, "ground_state": {"method": "r²SCAN", "program": "dft", "energy_above_hull_meV_per_atom": 0, "magnetic_order": "none"}, "notes_on_the_results": {"notes": ["Without the coupling, neither edge is a threefold level that lies clear of the other bands, so no split-off energy is given."]}, "run_times": {"this_property": ["r²SCAN+SOC single point with band energies (20 atoms, 36 k-points, with a search for the band edges over many further k-points): 18 s on 16 vCPUs (AMD EPYC)."]}}